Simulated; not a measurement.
{"formula": "AgSO4", "space_group": "P-1", "property": "relaxed structure and formation energy", "method": {"name": "r²SCAN", "program": "dft", "known_error": "On oxides and halides in our tests, it missed measured formation enthalpies by 0.07 eV per atom and volumes by 1% on average. Its competing phases and elements may have used one too. Put on one zero, their energies agreed within 0.13 meV per atom in nine of ten, but about one magnetic run in fifty ended in another state."}, "notes": ["A learned potential took the relaxation's first steps, and DFT finished it. No distortion of lower symmetry was looked for, except any that an order of spins or orbitals brings, so the crystal may be unstable against one.", "The hull is built from a list of measured and predicted phases of these elements, in the same method. Most of those were relaxed by a learned potential and then loosely by DFT, which in a few left the potential's cell as it was.", "In our tests the cohesive energies of 22 transition metals missed by 0.4 eV per atom on average, and a compound carries its elements' errors in proportion.", "A label such as Ag1 counts that element's sites, in the structure's order.", "The formation energy is relative to fcc Ag, orthorhombic S₈ and O₂ molecules.", "Its gap is called direct or indirect in the zone of the magnetic cell, which is twice as large as the crystal's primitive cell and folds its bands.", "r²SCAN can choose the wrong magnetic order, or give one to a crystal that really has none."], "caution": "Some of these results are doubtful; see the notes after them.", "values": {"formation_energy_eV_per_atom": -1.009, "energy_above_hull_meV_per_atom": 0, "cohesive_energy_eV_per_atom": 3.87, "band_gap_eV": 0.63, "gap_is_direct": false, "least_direct_gap_eV": 0.65, "density_g_per_cm3": 4.13, "volume_Å3_per_atom": 13.67, "magnetic_order": "antiferromagnetic", "kind_of_order_is_decided_in_this_method": true, "net_moment_μB_per_formula_unit": 0.0, "dimensions_of_bonding": 3, "is_polar": false, "nearest_neighbours_Å": {"S–O": 1.48, "Ag–O": 2.13}, "neighbours": {"Ag1 and Ag2": "6 O (4 at 2.13 to 2.18 and 2 at 2.99 Å) [AgO₄ square, angles 85 to 95°; more O from 3.24 Å]", "S": "4 O (2 at 1.48 and 2 at 1.49 Å)", "O1 and O3": "1 S at 1.49 Å and 2 Ag (1 at 2.15 to 2.16 and 1 at 2.99 Å)", "O2 and O4": "1 S at 1.48 Å and 1 Ag at 2.13 to 2.18 Å (S–O–Ag 118 to 131°)"}, "shortest_distances_of_other_pairs_Å": {"Ag–S": 3.11}, "lowest_mixture_of_other_formulas": [{"formula": "Ag2S2O7", "space_group": "P-1", "share_of_atoms": 0.917, "formation_energy_eV_per_atom": -1.082, "structure_is_from": "the Materials Project"}, {"formula": "O2", "space_group": "C2/m", "share_of_atoms": 0.083, "formation_energy_eV_per_atom": -0.028, "structure_is_from": "the Materials Project"}], "energy_above_that_mixture_meV_per_atom": -15}, "structure": {"cell": {"a": 4.683, "b": 4.774, "c": 8.202, "alpha": 74.15, "beta": 84.31, "gamma": 68.44}, "sites": [["Ag", "1a", 0, 0, 0], ["Ag", "1f", 0.5, 0, 0.5], ["S", "2i", 0.0832, 0.6058, 0.7408], ["O", "2i", 0.0935, 0.2827, 0.7611], ["O", "2i", 0.2262, 0.6156, 0.8916], ["O", "2i", 0.2376, 0.1692, 0.2704], ["O", "2i", 0.2556, 0.6756, 0.5839]], "relaxed_in": "r²SCAN", "before_relaxation": {"source": "a calculated one from the Materials Project", "space_group": "P-1", "cell": {"a": 4.641, "b": 4.748, "c": 8.215, "alpha": 73.84, "beta": 84.47, "gamma": 67.78}, "sites": [["Ag", "1a", 0, 0, 0], ["Ag", "1f", 0.5, 0, 0.5], ["S", "2i", 0.0868, 0.606, 0.7422], ["O", "2i", 0.095, 0.2831, 0.7635], ["O", "2i", 0.2296, 0.6138, 0.8931], ["O", "2i", 0.2363, 0.1624, 0.2717], ["O", "2i", 0.2625, 0.6722, 0.5875]]}}, "notes_on_the_results": {"notes": ["Another structure of this formula, one from the Materials Project in space group C2/c, lies 4 meV per atom below the crystal, which counts as a tie, and its volume is about 4% smaller.", "The relaxed crystal is itself among the listed phases, one from the Materials Project, and the Materials Project or the COD lists a sample in its space group.", "Without a U, the gap in r²SCAN of a compound with moments on an open d shell can be several times too narrow."]}, "run_times": {"relaxation_and_ground_state": ["r²SCAN single point, 2 runs (12 atoms): 8 s (120 k-points, light settings) and 16 s (60 k-points, spin-polarised) on 4 vCPUs (AMD EPYC).", "r²SCAN single point, 19 runs (spin-polarised): from 6 s (12 atoms, 144 k-points, light settings) to 29 s (12 atoms, 594 k-points) on 16 vCPUs, summing to 3.6 min.", "r²SCAN relaxation, 3 runs (spin-polarised, 7 steps): from 18 s (12 atoms, 120 k-points) to 30 s (12 atoms, 252 k-points) on 16 vCPUs (AMD EPYC), summing to 70 s.", "r²SCAN single point with band energies, 2 runs (24 atoms, 128 k-points, spin-polarised): 30 s (bands at 84 k-points) and 47 s (bands at 214 k-points) on 16 vCPUs (AMD EPYC).", "Together these used 98 vCPU-minutes."]}}